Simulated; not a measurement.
{"material": "amorphous Ta₉₄Ga₆ oxide", "nominal_atomic_percent": {"Ga": 1.74, "O": 70.93, "Ta": 27.33}, "how_its_cells_were_made": "The learned potential PET-MAD-S 1.6 cooled 6 melts of about 102 atoms (starting temperature 4200 to 4500 K) at 92 to 99 K/ps, with its pressure corrected to DFT's, to 45% of their starting temperature, and then to 300 K in a few ps. VASP, in r²SCAN+rVV10 without spin, then relaxed each glass's atoms and volume at 0 K. Springs kept the hot anions from pairing. So fast a quench leaves more disorder than a real glass has, and the composition may really crystallise or unmix.", "cell": "Number 5 of 6. One cell's values scatter about the glass's.", "atoms_in_the_cell": {"Ga": 2, "O": 73, "Ta": 28}, "structure": {"method": "A learned potential's quench, last relaxed in r²SCAN+rVV10 by our DFT code.", "cubic_cell_side_angstrom": 11.483, "positions_angstrom": {"Ga": [[9.97, 10.67, 7.24], [2.33, 4.29, 9.14]], "O": [[6.44, 2.51, 10.08], [10.6, 6.39, 4.99], [3.42, 9.53, 8.38], [5.78, 6.74, 4.99], [6.05, 4.24, 4.97], [8.31, 10.84, 4.67], [9.64, 4.4, 1.62], [5.29, 0.14, 1.03], [1.69, 6.01, 9.2], [8.65, 6.8, 0.7], [9.46, 1.71, 3.17], [8.21, 7.85, 9.19], [10.11, 9.96, 8.92], [8.8, 4.27, 4.22], [1.62, 10.43, 1.43], [10.51, 6.93, 9.9], [8.24, 11.4, 7.16], [8.09, 5.89, 6.08], [1.79, 7.74, 0.8], [7.83, 0.45, 10.89], [3.39, 7.48, 3.8], [3.91, 2.42, 5.12], [3.45, 8.2, 6.21], [5.94, 4.41, 8.23], [3.17, 4.92, 4.94], [6.4, 5.66, 10.94], [9.9, 3.6, 6.68], [11.14, 6.64, 2.21], [11.34, 11.4, 3.56], [7.73, 2.92, 0.91], [1.15, 7.67, 7.17], [5.73, 10.65, 7.68], [7.58, 8.84, 6.34], [8.72, 4.24, 10.54], [0.62, 5.25, 0.1], [10.77, 9.73, 5.91], [5.84, 0.42, 5.07], [5.66, 2.11, 7.19], [0.71, 11.42, 10.5], [7.81, 2.16, 5.67], [8.06, 11.42, 1.92], [2.46, 10.62, 5.09], [3.83, 10.04, 2.71], [0.85, 4.49, 6.14], [2.56, 1.35, 0.3], [10.62, 0.87, 6.83], [2.66, 0.96, 2.87], [6.73, 9.09, 1.74], [10.28, 1.84, 11.03], [5.96, 10.0, 10.43], [1.68, 8.41, 9.73], [5.46, 9.48, 4.99], [4.04, 7.16, 9.64], [6.25, 6.92, 8.06], [11.23, 8.76, 11.32], [4.24, 0.98, 9.28], [0.91, 8.14, 4.24], [9.9, 7.55, 7.17], [6.59, 2.27, 3.37], [0.59, 2.85, 1.25], [7.98, 7.21, 3.45], [8.66, 2.18, 8.75], [1.79, 5.4, 2.61], [1.29, 1.96, 5.31], [9.68, 9.4, 2.62], [4.04, 4.25, 9.84], [7.16, 4.9, 2.42], [11.37, 3.86, 3.68], [3.32, 10.36, 11.01], [1.2, 3.01, 9.81], [2.98, 3.31, 7.65], [8.56, 9.39, 0.07], [3.71, 6.07, 7.36]], "Ta": [[4.03, 6.48, 5.48], [1.39, 9.83, 11.18], [9.36, 11.22, 3.27], [1.5, 0.48, 4.2], [0.77, 1.85, 11.13], [7.92, 5.06, 0.51], [7.27, 5.6, 4.38], [3.39, 11.44, 1.29], [9.58, 8.68, 10.12], [9.08, 1.93, 6.98], [8.16, 3.0, 2.8], [0.71, 6.88, 10.67], [7.99, 7.36, 7.31], [3.74, 9.33, 4.41], [1.38, 7.18, 2.61], [8.46, 2.23, 10.62], [6.91, 10.7, 0.52], [5.38, 5.84, 9.34], [11.32, 7.96, 5.91], [8.36, 8.24, 1.95], [2.83, 7.71, 8.19], [4.65, 10.65, 9.25], [10.64, 4.57, 5.24], [5.83, 2.33, 5.27], [5.13, 2.77, 8.88], [0.03, 4.58, 1.87], [2.45, 3.41, 5.87], [6.77, 10.62, 6.07]]}}, "density": {"method": "The volume that VASP's r²SCAN+rVV10 gave after the learned potential's quench.", "known_error": "It was 4% from the measured density (root mean square) in 45 oxide glasses and dense films.", "g_per_cm3": 6.99}, "thermal_conductivity": {"method": "Calculated by the harmonic theory of Allen and Feldman, in r²SCAN+rVV10 without spin, by our plane-wave PAW DFT code. That relaxed the cell's atoms again at its volume, to 0.003 eV/Å, and found its force constants by perturbation theory, at 500 eV and Γ. They were interpolated to 4×4×4 wavevectors, with the long-ranged forces of the Born charges. A mode's diffusivity sums its couplings to the others by the heat flux, and we gave that sum's delta function a Gaussian's standard deviation of 1.1 meV, which is four spacings of the lower half of the modes. The modes have Bose–Einstein statistics, and the structure is frozen at every temperature. Anharmonicity, the long free paths of sound waves, any electrons' heat and a film's interfaces are left out.", "known_error": "It usually reads low, and it failed its check on films. For about 55 bulk oxide glasses at room temperature, it gave a median 0.8 of the measured value, and 0.65 to 1.1 for eight in ten. About a quarter of those were measured as diffusivities, which we multiplied by our own heat capacities. For 19 oxide and nitride films the median was 0.8 too, but that range was 0.5 to 1.6, and it predicted the changes between one laboratory's films no better than assuming none. In–Zn and In–Ga–Zn oxides read 0.45 to 0.75, and no oxide of Hf or Zr could be checked. Other temperatures are nearly unchecked, and the cold values can be much lower still, as Si₃N₄'s was at 100 K.", "at_300_k_w_per_m_k": 0.61, "along_x_y_and_z_at_300_k_w_per_m_k": [0.598, 0.624, 0.608], "by_temperature_w_per_m_k": {"100 K": 0.331, "150 K": 0.436, "200 K": 0.512, "250 K": 0.568, "300 K": 0.61, "400 K": 0.667, "500 K": 0.701, "600 K": 0.722}}, "dielectric_response": {"method": "Perturbation theory in r²SCAN+rVV10 by our DFT code, on a shifted 2×2×2 mesh, with the ions' part from the harmonic modes at Γ. One soft mode can dominate that part in a cell.", "known_error": "These weren't themselves checked against measurements. In 356 oxide cells both constants were a median 2% above those of a method in VASP, whose static constant erred by about 25% against measured oxides. That one was 1.6 to 1.8 times too high for five of nine films with much La or Zr, and only 0.4 to 0.6 of the four highest measured constants, those of Nb₂O₅, SrTa₂O₆, LaLuO₃ and a bismuth borate.", "electronic_dielectric_constant": 4.02, "static_dielectric_constant": 18.9, "mean_born_charges_e": {"Ga": 3.32, "O": -2.45, "Ta": 6.15}}, "run_times": ["r²SCAN+rVV10 relaxation, perturbation theory with a field and Allen–Feldman sums in our DFT code (103 atoms): 767 s on 16 vCPUs (AMD EPYC)."]}